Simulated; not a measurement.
{"series": "A free film of tetragonal (P4₂/nmc) Hf0.5Zr0.5O2 with (001) faces, 6 layers of cations thick, at its crystal's own lattice, bare", "what_changes": "the cell, in which a larger one allows more reconstructions", "about": "These values are gathered from the members' own records, and the series may have further members that aren't given here. A pair of members is compared in the methods that have both. The methods disagree on it if two put it in opposite orders, each by more than any stated margin, and it's otherwise too close to tell if one is within that margin. Signs are counted likewise. A percentage is null where the mean size is within the margin. Agreement between methods doesn't show that they're right.", "quantities": [{"quantity": "the mean surface energy of its two faces, in J/m²", "methods_and_checks": ["Single points, in VASP unless another code is named, on r²SCAN+rVV10 structures that the learned potential PET-MAD searched, at 0 K with static nuclei. One-shot HSE06 is HSE06's energy and levels on r²SCAN+rVV10's orbitals, without self-consistency. r²SCAN+rVV10's bare surface energies, as means over Wulff shapes, against 17 measured on oxides, nearly all by calorimetry on powders: 28% off on average (our mark is 25%), and 7 are too large in size; the changes between them are 79% off (mark 50%), and 37 of 49 go the right way. This missed our marks. The measurements disagree too: monoclinic ZrO2 has 3.45 J/m² by its heat of solution (Radha et al., 2009), and 1.93 by that of adsorbing water (Drazin and Castro, 2015). r²SCAN+rVV10's shifts of the outer atoms, against 18 from diffraction on TiO2, Al2O3, MgO and ZnO: 64% off on average (our mark is 40%), and 12 are too large in size; 16 of 18 have the right sign. This missed our marks. A search with twice the effort, from another seed, found a lower form, by over 0.02 J/m², in 0 of 40 bare films that keep their phase. The largest gain was 0.00 J/m², or 0% of their mean surface energy. The records give the forms so found, but a film with no such start may have missed as much."], "members": [{"member": "1×1", "note": "A film that we count as having left this phase is 0.13 J/m² lower in r²SCAN+rVV10. Any faces with which it leaves its phase are passed over, so its faces needn't be those that it has at other thicknesses.", "r²SCAN+rVV10": 1.702, "r²SCAN": 1.427, "PBEsol": 1.395, "LDA": 1.704, "one-shot HSE06": 1.298, "HSE06": 1.298}, {"member": "1×2", "note": "A film that we count as having left this phase is 0.06 J/m² lower in r²SCAN+rVV10. It isn't the lowest form, as in the face's smallest cell a film that we count as having left this phase lies 0.13 J/m² lower in r²SCAN+rVV10.", "r²SCAN+rVV10": 1.702, "r²SCAN": 1.426, "PBEsol": 1.395, "LDA": 1.704, "one-shot HSE06": 1.297, "HSE06": 1.298}, {"member": "2×1", "note": "A film that we count as having left this phase is 0.12 J/m² lower in r²SCAN+rVV10. Any faces with which it leaves its phase are passed over, so its faces needn't be those that it has at other thicknesses.", "r²SCAN+rVV10": 1.702, "r²SCAN": 1.427, "PBEsol": 1.394, "LDA": 1.702, "one-shot HSE06": 1.297, "HSE06": 1.298}], "agreement": {"margin": 0.02, "all methods": {"on_each_member's_sign": {"agree": 3, "disagree": 0}, "on_each_pair's_order": {"agree": 0, "disagree": 0, "too_close_to_tell": 3}}, "r²SCAN against r²SCAN+rVV10": {"on_each_member's_sign": {"agree": 3, "disagree": 0}, "on_each_pair's_order": {"agree": 0, "disagree": 0, "too_close_to_tell": 3}, "mean_difference": -0.275, "mean_absolute_difference_as_percent_of_the_mean_size": 16.2, "mean_absolute_difference_in_changes_between_members_as_percent_of_their_mean_size": null}, "PBEsol against r²SCAN+rVV10": {"on_each_member's_sign": {"agree": 3, "disagree": 0}, "on_each_pair's_order": {"agree": 0, "disagree": 0, "too_close_to_tell": 3}, "mean_difference": -0.307, "mean_absolute_difference_as_percent_of_the_mean_size": 18.1, "mean_absolute_difference_in_changes_between_members_as_percent_of_their_mean_size": null}, "LDA against r²SCAN+rVV10": {"on_each_member's_sign": {"agree": 3, "disagree": 0}, "on_each_pair's_order": {"agree": 0, "disagree": 0, "too_close_to_tell": 3}, "mean_difference": 0.00133, "mean_absolute_difference_as_percent_of_the_mean_size": 0.1, "mean_absolute_difference_in_changes_between_members_as_percent_of_their_mean_size": null}, "one-shot HSE06 against r²SCAN+rVV10": {"on_each_member's_sign": {"agree": 3, "disagree": 0}, "on_each_pair's_order": {"agree": 0, "disagree": 0, "too_close_to_tell": 3}, "mean_difference": -0.405, "mean_absolute_difference_as_percent_of_the_mean_size": 23.8, "mean_absolute_difference_in_changes_between_members_as_percent_of_their_mean_size": null}, "HSE06 against r²SCAN+rVV10": {"on_each_member's_sign": {"agree": 3, "disagree": 0}, "on_each_pair's_order": {"agree": 0, "disagree": 0, "too_close_to_tell": 3}, "mean_difference": -0.404, "mean_absolute_difference_as_percent_of_the_mean_size": 23.7, "mean_absolute_difference_in_changes_between_members_as_percent_of_their_mean_size": null}}}, {"quantity": "the film's energy over the compound's usual crystal, in meV per cation", "methods_and_checks": ["Single points, in VASP unless another code is named, on r²SCAN+rVV10 structures that the learned potential PET-MAD searched, at 0 K with static nuclei. One-shot HSE06 is HSE06's energy and levels on r²SCAN+rVV10's orbitals, without self-consistency. r²SCAN+rVV10's bare surface energies, as means over Wulff shapes, against 17 measured on oxides, nearly all by calorimetry on powders: 28% off on average (our mark is 25%), and 7 are too large in size; the changes between them are 79% off (mark 50%), and 37 of 49 go the right way. This missed our marks. The measurements disagree too: monoclinic ZrO2 has 3.45 J/m² by its heat of solution (Radha et al., 2009), and 1.93 by that of adsorbing water (Drazin and Castro, 2015). r²SCAN+rVV10's shifts of the outer atoms, against 18 from diffraction on TiO2, Al2O3, MgO and ZnO: 64% off on average (our mark is 40%), and 12 are too large in size; 16 of 18 have the right sign. This missed our marks. A search with twice the effort, from another seed, found a lower form, by over 0.02 J/m², in 0 of 40 bare films that keep their phase. The largest gain was 0.00 J/m², or 0% of their mean surface energy. The records give the forms so found, but a film with no such start may have missed as much."], "members": [{"member": "1×1", "note": "A film that we count as having left this phase is 0.13 J/m² lower in r²SCAN+rVV10. Any faces with which it leaves its phase are passed over, so its faces needn't be those that it has at other thicknesses.", "r²SCAN+rVV10": 548.5, "r²SCAN": 494.1, "PBEsol": 478.6, "LDA": 538.8, "one-shot HSE06": 471.6, "HSE06": 470.5}, {"member": "1×2", "note": "A film that we count as having left this phase is 0.06 J/m² lower in r²SCAN+rVV10. It isn't the lowest form, as in the face's smallest cell a film that we count as having left this phase lies 0.13 J/m² lower in r²SCAN+rVV10.", "r²SCAN+rVV10": 548.4, "r²SCAN": 494.0, "PBEsol": 478.5, "LDA": 538.8, "one-shot HSE06": 471.5, "HSE06": 470.5}, {"member": "2×1", "note": "A film that we count as having left this phase is 0.12 J/m² lower in r²SCAN+rVV10. Any faces with which it leaves its phase are passed over, so its faces needn't be those that it has at other thicknesses.", "r²SCAN+rVV10": 548.3, "r²SCAN": 494.1, "PBEsol": 478.4, "LDA": 538.3, "one-shot HSE06": 471.4, "HSE06": 470.5}], "agreement": {"margin": 3.0, "all methods": {"on_each_member's_sign": {"agree": 3, "disagree": 0}, "on_each_pair's_order": {"agree": 0, "disagree": 0, "too_close_to_tell": 3}}, "r²SCAN against r²SCAN+rVV10": {"on_each_member's_sign": {"agree": 3, "disagree": 0}, "on_each_pair's_order": {"agree": 0, "disagree": 0, "too_close_to_tell": 3}, "mean_difference": -54.3, "mean_absolute_difference_as_percent_of_the_mean_size": 9.9, "mean_absolute_difference_in_changes_between_members_as_percent_of_their_mean_size": null}, "PBEsol against r²SCAN+rVV10": {"on_each_member's_sign": {"agree": 3, "disagree": 0}, "on_each_pair's_order": {"agree": 0, "disagree": 0, "too_close_to_tell": 3}, "mean_difference": -69.9, "mean_absolute_difference_as_percent_of_the_mean_size": 12.7, "mean_absolute_difference_in_changes_between_members_as_percent_of_their_mean_size": null}, "LDA against r²SCAN+rVV10": {"on_each_member's_sign": {"agree": 3, "disagree": 0}, "on_each_pair's_order": {"agree": 0, "disagree": 0, "too_close_to_tell": 3}, "mean_difference": -9.77, "mean_absolute_difference_as_percent_of_the_mean_size": 1.8, "mean_absolute_difference_in_changes_between_members_as_percent_of_their_mean_size": null}, "one-shot HSE06 against r²SCAN+rVV10": {"on_each_member's_sign": {"agree": 3, "disagree": 0}, "on_each_pair's_order": {"agree": 0, "disagree": 0, "too_close_to_tell": 3}, "mean_difference": -76.9, "mean_absolute_difference_as_percent_of_the_mean_size": 14.0, "mean_absolute_difference_in_changes_between_members_as_percent_of_their_mean_size": null}, "HSE06 against r²SCAN+rVV10": {"on_each_member's_sign": {"agree": 3, "disagree": 0}, "on_each_pair's_order": {"agree": 0, "disagree": 0, "too_close_to_tell": 3}, "mean_difference": -77.9, "mean_absolute_difference_as_percent_of_the_mean_size": 14.2, "mean_absolute_difference_in_changes_between_members_as_percent_of_their_mean_size": null}}}, {"quantity": "the film's gap, in eV", "methods_and_checks": ["Single points, in VASP unless another code is named, on r²SCAN+rVV10 structures that the learned potential PET-MAD searched, at 0 K with static nuclei. One-shot HSE06 is HSE06's energy and levels on r²SCAN+rVV10's orbitals, without self-consistency. The crystals' ionisation energies in HSE06, one-shot or self-consistent, against 9 from photoemission on oxides and GaN: 7% off on average (our mark is 10%), and 3 are too large in size; the changes between them are 71% off (mark 50%), and 24 of 27 go the right way. This missed our marks. A search with twice the effort, from another seed, found a lower form, by over 0.02 J/m², in 0 of 40 bare films that keep their phase. The largest gain was 0.00 J/m², or 0% of their mean surface energy. The records give the forms so found, but a film with no such start may have missed as much. One-shot gaps are wider than self-consistent ones by 10% in TiO2, 32% in CeO2, and within 5% of them in our other compounds that had both."], "members": [{"member": "1×1", "note": "A film that we count as having left this phase is 0.13 J/m² lower in r²SCAN+rVV10. Any faces with which it leaves its phase are passed over, so its faces needn't be those that it has at other thicknesses.", "r²SCAN+rVV10": 4.07, "one-shot HSE06": 5.31, "HSE06": 5.19}, {"member": "1×2", "note": "A film that we count as having left this phase is 0.06 J/m² lower in r²SCAN+rVV10. It isn't the lowest form, as in the face's smallest cell a film that we count as having left this phase lies 0.13 J/m² lower in r²SCAN+rVV10.", "r²SCAN+rVV10": 4.07, "one-shot HSE06": 5.31, "HSE06": 5.19}, {"member": "2×1", "note": "A film that we count as having left this phase is 0.12 J/m² lower in r²SCAN+rVV10. Any faces with which it leaves its phase are passed over, so its faces needn't be those that it has at other thicknesses.", "r²SCAN+rVV10": 4.07, "one-shot HSE06": 5.31, "HSE06": 5.19}], "agreement": {"margin": 0.05, "all methods": {"on_each_member's_sign": {"agree": 3, "disagree": 0}, "on_each_pair's_order": {"agree": 0, "disagree": 0, "too_close_to_tell": 3}}, "one-shot HSE06 against r²SCAN+rVV10": {"on_each_member's_sign": {"agree": 3, "disagree": 0}, "on_each_pair's_order": {"agree": 0, "disagree": 0, "too_close_to_tell": 3}, "mean_difference": 1.24, "mean_absolute_difference_as_percent_of_the_mean_size": 30.5, "mean_absolute_difference_in_changes_between_members_as_percent_of_their_mean_size": null}, "HSE06 against r²SCAN+rVV10": {"on_each_member's_sign": {"agree": 3, "disagree": 0}, "on_each_pair's_order": {"agree": 0, "disagree": 0, "too_close_to_tell": 3}, "mean_difference": 1.12, "mean_absolute_difference_as_percent_of_the_mean_size": 27.5, "mean_absolute_difference_in_changes_between_members_as_percent_of_their_mean_size": null}}}, {"quantity": "the crystal's ionisation energy through the film's faces, as their mean, in eV", "methods_and_checks": ["Single points, in VASP unless another code is named, on r²SCAN+rVV10 structures that the learned potential PET-MAD searched, at 0 K with static nuclei. One-shot HSE06 is HSE06's energy and levels on r²SCAN+rVV10's orbitals, without self-consistency. The crystals' ionisation energies in HSE06, one-shot or self-consistent, against 9 from photoemission on oxides and GaN: 7% off on average (our mark is 10%), and 3 are too large in size; the changes between them are 71% off (mark 50%), and 24 of 27 go the right way. This missed our marks. A search with twice the effort, from another seed, found a lower form, by over 0.02 J/m², in 0 of 40 bare films that keep their phase. The largest gain was 0.00 J/m², or 0% of their mean surface energy. The records give the forms so found, but a film with no such start may have missed as much. One-shot gaps are wider than self-consistent ones by 10% in TiO2, 32% in CeO2, and within 5% of them in our other compounds that had both."], "members": [{"member": "1×1", "note": "A film that we count as having left this phase is 0.13 J/m² lower in r²SCAN+rVV10. Any faces with which it leaves its phase are passed over, so its faces needn't be those that it has at other thicknesses.", "r²SCAN+rVV10": 8.22, "one-shot HSE06": 8.93, "HSE06": 8.94}, {"member": "1×2", "note": "A film that we count as having left this phase is 0.06 J/m² lower in r²SCAN+rVV10. It isn't the lowest form, as in the face's smallest cell a film that we count as having left this phase lies 0.13 J/m² lower in r²SCAN+rVV10.", "r²SCAN+rVV10": 8.22, "one-shot HSE06": 8.93, "HSE06": 8.94}, {"member": "2×1", "note": "A film that we count as having left this phase is 0.12 J/m² lower in r²SCAN+rVV10. Any faces with which it leaves its phase are passed over, so its faces needn't be those that it has at other thicknesses.", "r²SCAN+rVV10": 8.22, "one-shot HSE06": 8.94, "HSE06": 8.94}], "agreement": {"margin": 0.05, "all methods": {"on_each_member's_sign": {"agree": 3, "disagree": 0}, "on_each_pair's_order": {"agree": 0, "disagree": 0, "too_close_to_tell": 3}}, "one-shot HSE06 against r²SCAN+rVV10": {"on_each_member's_sign": {"agree": 3, "disagree": 0}, "on_each_pair's_order": {"agree": 0, "disagree": 0, "too_close_to_tell": 3}, "mean_difference": 0.713, "mean_absolute_difference_as_percent_of_the_mean_size": 8.7, "mean_absolute_difference_in_changes_between_members_as_percent_of_their_mean_size": null}, "HSE06 against r²SCAN+rVV10": {"on_each_member's_sign": {"agree": 3, "disagree": 0}, "on_each_pair's_order": {"agree": 0, "disagree": 0, "too_close_to_tell": 3}, "mean_difference": 0.72, "mean_absolute_difference_as_percent_of_the_mean_size": 8.8, "mean_absolute_difference_in_changes_between_members_as_percent_of_their_mean_size": null}}}, {"quantity": "the mean surface stress, in N/m", "methods_and_checks": ["Single points, in VASP unless another code is named, on r²SCAN+rVV10 structures that the learned potential PET-MAD searched, at 0 K with static nuclei. One-shot HSE06 is HSE06's energy and levels on r²SCAN+rVV10's orbitals, without self-consistency. It hasn't been checked against measurements. A search with twice the effort, from another seed, found a lower form, by over 0.02 J/m², in 0 of 40 bare films that keep their phase. The largest gain was 0.00 J/m², or 0% of their mean surface energy. The records give the forms so found, but a film with no such start may have missed as much."], "members": [{"member": "1×1", "note": "A film that we count as having left this phase is 0.13 J/m² lower in r²SCAN+rVV10. Any faces with which it leaves its phase are passed over, so its faces needn't be those that it has at other thicknesses.", "r²SCAN+rVV10": 2.09}, {"member": "1×2", "note": "A film that we count as having left this phase is 0.06 J/m² lower in r²SCAN+rVV10. It isn't the lowest form, as in the face's smallest cell a film that we count as having left this phase lies 0.13 J/m² lower in r²SCAN+rVV10.", "r²SCAN+rVV10": 2.09}, {"member": "2×1", "note": "A film that we count as having left this phase is 0.12 J/m² lower in r²SCAN+rVV10. Any faces with which it leaves its phase are passed over, so its faces needn't be those that it has at other thicknesses.", "r²SCAN+rVV10": 2.08}]}]}